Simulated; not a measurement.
{"formula": "PdCl2", "space_group": "P2_1/c", "property": "Seebeck coefficient against doping and temperature", "of": {"carriers": "holes"}, "method": {"name": "Boltzmann equation at a constant relaxation time, on HSE06's bands with spin–orbit coupling, as our own script fitted them to its levels and r²SCAN's", "program": "The DFT code and BoltzTraP2 26.3.1", "known_error": "In our tests on 16 doped crystals with gaps under 1 eV in r²SCAN, it missed 66 measured coefficients by 20 μV/K in the median, and nine in ten by under 70."}, "notes": ["BoltzTraP2 interpolated the bands from 377 k-points that symmetry leaves distinct, and misses further points near the edges by about 1 meV.", "Each mass is that of one parabolic band with as many holes and the same conductivity or Seebeck coefficient.", "The values without an axis are for grains of all orientations side by side. In so low a symmetry the axes are the conductivity's principal ones, which are found anew at each doping and temperature.", "While one sign of carrier conducts, the coefficient depends on how the relaxation time changes with energy, and not on its length. The second set of values has scattering in proportion to the density of states, which in doped crystals missed measurements by more, nearly always falling short, and sometimes had the wrong sign.", "Doping only moves the Fermi level in the static crystal's bands, which is crude at 10²¹ per cm³. Phonon drag and polarons are left out, and whether the crystal can be so doped or so heated isn't calculated."], "caution": "The crystal's structure or ground state is in some doubt; see the notes after the results.", "values": {"net_doping_per_cm3": [1e+18, 1e+19, 1e+20, 1e+21], "seebeck_coefficient_microvolt_per_K": {"300 K": [549, 352, 168, 69], "600 K": [661, 464, 273, 132], "900 K": [743, 545, 351, 181]}, "seebeck_coefficient_with_scattering_by_density_of_states_microvolt_per_K": {"300 K": [494, 299, 122, -14], "600 K": [583, 385, 193, 26], "900 K": [646, 448, 252, 72]}, "seebeck_coefficient_by_axis_microvolt_per_K": {"best conducting": {"300 K": [547, 350, 167, 64], "600 K": [656, 458, 267, 123], "900 K": [734, 536, 342, 171]}, "second": {"300 K": [552, 355, 172, 83], "600 K": [676, 478, 289, 152], "900 K": [765, 567, 373, 202]}, "third": {"300 K": [547, 350, 166, 58], "600 K": [650, 452, 261, 112], "900 K": [723, 525, 330, 157]}}, "conductivity_over_relaxation_time_1e18_per_ohm_m_s": {"300 K": [0.019, 0.19, 1.8, 15], "600 K": [0.016, 0.16, 1.6, 13], "900 K": [0.012, 0.12, 1.2, 10]}, "conductivity_over_relaxation_time_by_axis_1e18_per_ohm_m_s": {"best conducting": {"300 K": [0.027, 0.27, 2.6, 21], "600 K": [0.023, 0.23, 2.2, 17], "900 K": [0.017, 0.17, 1.6, 13]}, "second": {"300 K": [0.018, 0.18, 1.8, 16], "600 K": [0.017, 0.17, 1.6, 15], "900 K": [0.014, 0.14, 1.4, 12]}, "third": {"300 K": [0.012, 0.12, 1.2, 8.8], "600 K": [0.0099, 0.099, 0.96, 7.1], "900 K": [0.007, 0.07, 0.68, 5.3]}}, "fermi_level_below_the_valence_band_top_eV": {"300 K": [-0.1, -0.04, 0.04, 0.19], "600 K": [-0.26, -0.14, -0.01, 0.16], "900 K": [-0.47, -0.29, -0.1, 0.1]}, "conductivity_mass_in_electron_masses": {"300 K": [1.5, 1.5, 1.5, 1.8], "600 K": [1.7, 1.7, 1.8, 2.2], "900 K": [2.3, 2.3, 2.3, 2.8]}, "seebeck_mass_in_electron_masses": {"300 K": [1.5, 1.5, 1.6, 2.4], "600 K": [1.8, 1.8, 1.9, 2.6], "900 K": [2.3, 2.3, 2.4, 2.7]}, "highest_power_factor_over_relaxation_time_1e10_W_per_m_K2_s": {"300 K": 7.4, "600 K": 23, "900 K": 34}, "doping_at_that_power_factor_per_cm3": {"300 K": 1e+21, "600 K": 1e+21, "900 K": 1e+21}, "seebeck_coefficient_at_that_power_factor_microvolt_per_K": {"300 K": 69, "600 K": 132, "900 K": 181}, "with_a_coefficient_of_at_least_100_microvolt_per_K": {"highest_power_factor_over_relaxation_time_1e10_W_per_m_K2_s": {"300 K": 5.5}, "doping_at_that_power_factor_per_cm3": {"300 K": 2e+20}, "seebeck_coefficient_at_that_power_factor_microvolt_per_K": {"300 K": 119}}, "gap_of_these_bands_eV": 2.08}, "structure": {"cell": {"a": 5.518, "b": 3.83, "c": 6.456, "beta": 107.63}, "sites": [["Pd", "2a", 0, 0, 0], ["Cl", "4e", 0.2575, 0.243, 0.8145]], "relaxed_in": "r²SCAN+rVV10", "starting_structure": "a calculated one from the Materials Project"}, "ground_state": {"method": "r²SCAN+rVV10", "program": "dft", "energy_above_hull_meV_per_atom": 0, "magnetic_order": "none"}, "notes_on_the_results": {"notes": ["The bands are r²SCAN's, corrected by a fit to HSE06's own levels at 61 k-points. Near the edges the fit misses a point that is left out of it by about 4 meV, on average.", "The bands have a gap of 2.08 eV, against a gap of 0.78 eV in r²SCAN with spin–orbit coupling.", "Within 0.3 eV of their top, the valence bands have maxima at the zone-boundary point k = (0.5, 0, 0) (one valley), at the zone-boundary point k = (0, 0.5, 0.5) (one valley, 0.19 eV lower) and at the zone-boundary point k = (0, 0.5, 0.5) (one valley, 0.23 eV lower). Here k is in the reciprocal axes of the conventional cell. Valleys with a barrier of under 15 meV between them count as one.", "The highest power factor is sought among the dopings of 10¹⁷ to 10²¹ per cm³ that give the coefficient the carriers' own sign, and leave the Fermi level within 0.5 eV of the gap. At 300, 600 and 900 K it is still rising at one of those limits. At 300 K its coefficient is under 100 μV/K in size, so the carriers' own conduction of heat would leave a poor thermoelectric.", "The remaining notes are on the crystal's structure and ground state.", "In our tests on compounds of Rh, Ir, Pd, Pt or Au with oxygen or a halogen, so narrow a gap in r²SCAN+rVV10 was typically 45 to 65% narrower than HSE06's, which may itself be too wide."]}, "run_times": {"this_property": ["r²SCAN single point, 2 runs (6 atoms): 5 s (72 k-points) and 10 s (294 k-points) on 4 vCPUs (AMD EPYC).", "r²SCAN single point with band energies (6 atoms, 160 k-points, bands at 274 k-points): 7 s on 16 vCPUs (AMD EPYC).", "r²SCAN single point with band energies, 2 runs (6 atoms, 160 k-points): 9 s (bands at 22 k-points) and 10 s (bands at 38 k-points) on 4 vCPUs (AMD EPYC).", "r²SCAN+SOC single point with band energies, 6 runs (6 atoms, 144 k-points): from 6 s (bands at 18 k-points) to 15 s (bands at 117 k-points) on 16 vCPUs, summing to 57 s.", "Gaussian-process model of a hybrid's correction to the bands, 3 runs: 2 s each on 4 vCPUs (AMD EPYC), summing to 6 s.", "HSE06+SOC single point with band energies, 2 runs (6 atoms, 50 k-points, light settings): 26 s (bands at 19 k-points) and 30 s (bands at 24 k-points) on 16 vCPUs (AMD EPYC).", "BoltzTraP2, band interpolation and Boltzmann transport (6 atoms, 8 bands, 377 irreducible k-points): 30 s on 4 vCPUs (AMD EPYC).", "BoltzTraP2, band interpolation and search for valleys (6 atoms, 8 bands, 377 irreducible k-points): 23 s on 4 vCPUs (AMD EPYC).", "Together these used 38 vCPU-minutes."]}}